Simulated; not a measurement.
{"material": "Pd3Tl2S2", "space_group": "R-3m (166)", "method": "Plane-wave PAW DFT in our DFT code, on a perfect, fully ordered crystal, which may really be disordered, or stable only at another pressure or temperature. The main method, r²SCAN, relaxed it at 0 K within its space group, and searched its primitive cell for a lower electronic or magnetic state. Its Fermi surface is in r²SCAN, PBEsol, LAK (the meta-GGA of Lebeda, Aschebrock and Kümmel), HSE06 and r²SCAN with spin–orbit coupling, all from that structure and any moments, with no further search. Spin–orbit coupling is left out unless it's named. The interpolated bands were cut into sheets at a row of energies, for a thermal mean at 295 K, and Chambers's formula was summed over the electrons' semiclassical orbits on them, without magnetic breakdown. Except in any section on phonons, the scattering isn't calculated. Every state is assumed to have either the same mean free path λ or the same relaxation time, whose size then cancels from the weak-field Hall coefficient. In HSE06 and r²SCAN with spin–orbit coupling the sheets are the program's coarser ones, since the run with the usual ones failed. The Hall tensors for assumed scattering in HSE06 and r²SCAN with spin–orbit coupling, at 295 K, and any bands' parts of them, come instead from further runs, in which our own code summed the weak-field limit of Chambers's formula over the sheets' triangles, with no orbits. Those sheets were cut at the usual accuracy, though in HSE06 and r²SCAN with spin–orbit coupling without the program's optional refinement.", "definitions": "The Hall tensor R is that of E = (R B) × J, and is negative for electrons. Its mean is a third of its trace. The Hall density is 1/|eR|, from that mean, and counts the carriers only for a single round pocket. ρλ is the resistivity times an equal path, and its mean is that of the mean conductivity. The Hall mobility is the size of the mean R over the mean resistivity, so in an anisotropic metal it mixes directions. It's left out where the anisotropy is extreme, or puts it above the mobility for every choice of axes. The ballistic conductance is per area of the named plane. x lies along a, y in the plane of a and b, and z at right angles to both.", "tests": "Our tests, as shares of a Hall tensor's largest component (or of 0.5e-10 m³/C, if that is more), for assumed scattering: in the main method, finer meshes and sheets moved about 4,000 metals' tensors at 0 K by a median 0.3%, about one in 100 by over 10%, and the worst by 56%. Our own sum over the triangles stands in for the orbits where the usual sheets failed, where ρλ differs over tenfold between directions, or where the tensors at 0 and 295 K lie very far apart. In PBEsol, VASP with BoltzTraP2 repeated 131 cells of up to 8 atoms within a median 2.5% for equal paths and 5% for equal times, though a tenth were over about 20% off, and the worst 73%. The finer settings moved the mean transverse magnetoresistance at 100 T nm by a median 0.3% of itself and up to 20%, where it's over 0.001%. HSE06's k-mesh is twice as coarse as the others', and neither it nor the phonons' meshes were tested.", "lab_check": "Our Hall coefficients missed their lab check, which was fixed beforehand for equal paths. In 15 nonmagnetic compounds at room temperature, two of them silicides and none an aluminide, the main method's differed from the measured ones by a median 59%, with one sign wrong, and 5 of 14 elements' signs were wrong too. For equal times the compounds' differed by 57%, with no sign wrong. With the phonons' own scattering they differed by 39%, with no sign wrong, in the 14 that gave a value. Most of the measurements are of films or were read off figures, and three doubtful ones were left out. Other studies of three of our worst misses, which we looked for only afterwards, differ from those used by up to tenfold and lie nearer to ours, so these figures may overstate our errors up to twofold.", "doubts": ["Some of these results are doubtful; see the notes after them."], "with_the_phonons'_scattering": "Its phonons weren't calculated, so its stability is unchecked too.", "Hall_coefficient_at_295_K_for_assumed_scattering_1e-10_m3_C": {"r²SCAN": {"equal_mean_free_paths": {"field along a": -6.67, "field along c": -1.42, "mean": -4.92}, "equal_relaxation_times": {"field along a": -2.91, "field along c": 3.05, "mean": -0.922}}, "PBEsol": {"equal_mean_free_paths": {"field along a": -5.66, "field along c": 0.076, "mean": -3.75}, "equal_relaxation_times": {"field along a": -1.95, "field along c": 4.78, "mean": 0.292}}, "LAK": {"equal_mean_free_paths": {"field along a": -6.59, "field along c": -1.58, "mean": -4.92}, "equal_relaxation_times": {"field along a": -4.74, "field along c": -0.21, "mean": -3.23}}, "HSE06": {"equal_mean_free_paths": {"field along a": -8.31, "field along c": -4.53, "mean": -7.05}, "equal_relaxation_times": {"field along a": -4.02, "field along c": -2.86, "mean": -3.63}}, "r²SCAN with spin–orbit coupling": {"equal_mean_free_paths": {"field along a": -9.29, "field along c": -1.99, "mean": -6.86}, "equal_relaxation_times": {"field along a": -3.44, "field along c": 0.793, "mean": -2.03}}}, "its_mean_for_equal_paths": {"sign": "All 5 methods with a value have it negative, though they share that assumption.", "range_across_methods_1e-10_m3_C": 3.3, "as_percent_of_their_mean_size": 60.0, "equal_times_give_the_opposite_sign_in": ["PBEsol"]}, "from_that_mean": {"r²SCAN": {"sign": "as of electrons", "Hall_density_1e22_per_cm3": 1.27, "Hall_density_per_atom": 0.257, "Hall_mobility_for_each_nm_of_path_cm2_V_s": 2.0}, "LAK": {"sign": "as of electrons", "Hall_density_1e22_per_cm3": 1.27, "Hall_density_per_atom": 0.257, "Hall_mobility_for_each_nm_of_path_cm2_V_s": 2.02}, "HSE06": {"sign": "as of electrons", "Hall_density_1e22_per_cm3": 0.886, "Hall_density_per_atom": 0.179, "Hall_mobility_for_each_nm_of_path_cm2_V_s": 2.68}, "r²SCAN with spin–orbit coupling": {"sign": "as of electrons", "Hall_density_1e22_per_cm3": 0.91, "Hall_density_per_atom": 0.184, "Hall_mobility_for_each_nm_of_path_cm2_V_s": 2.45}}, "by_band_in_r²SCAN_for_equal_paths": {"about": "The bands near the Fermi level, upwards in energy, but for those with next to no part. Two that a screw axis sticks together on a face of the zone count as one.", "bands": [{"percent_of_the_conductivity": 3.8, "part_of_the_mean_Hall_coefficient_1e-10_m3_C": 1.12}, {"percent_of_the_conductivity": 38.0, "part_of_the_mean_Hall_coefficient_1e-10_m3_C": 7.1}, {"percent_of_the_conductivity": 58.1, "part_of_the_mean_Hall_coefficient_1e-10_m3_C": -13.1}, {"percent_of_the_conductivity": 0.0, "part_of_the_mean_Hall_coefficient_1e-10_m3_C": -0.028}, {"percent_of_the_conductivity": 0.0, "part_of_the_mean_Hall_coefficient_1e-10_m3_C": -0.009}]}, "magnetoresistance": {"about": "The rise of the resistivity in a field, in % and to no finer than 0.001, for equal paths. It depends only on the field times the path. A mean is over fields and currents along x, y and z. These values have no lab check.", "transverse_mean": {"r²SCAN": {"100 T nm": 3.1, "1000 T nm": 92.0}, "PBEsol": {"100 T nm": 3.0, "1000 T nm": 90.0}, "LAK": {"100 T nm": 3.1, "1000 T nm": 88.0}, "HSE06": {"100 T nm": 4.2, "1000 T nm": 120.0}, "r²SCAN with spin–orbit coupling": {"100 T nm": 2.8, "1000 T nm": 95.0}}, "longitudinal_mean": {"r²SCAN": {"100 T nm": 2.0, "1000 T nm": 47.0}, "PBEsol": {"100 T nm": 1.8, "1000 T nm": 45.0}, "LAK": {"100 T nm": 1.8, "1000 T nm": 42.0}, "HSE06": {"100 T nm": 2.9, "1000 T nm": 72.0}, "r²SCAN with spin–orbit coupling": {"100 T nm": 1.8, "1000 T nm": 48.0}}, "in_r²SCAN_at_100_T_nm": {"field along x": {"current along x": 1.9, "current along y": 3.4, "current along z": 3.0}, "field along y": {"current along x": 3.4, "current along y": 1.9, "current along z": 2.9}, "field along z": {"current along x": 3.0, "current along y": 3.0, "current along z": 2.0}}}, "Fermi_surface": {"r²SCAN": {"rho_lambda_1e-16_ohm_m2": {"along a": 24.8, "along c": 24.0, "mean": 24.5}, "mean_speed_1e5_m_s": 4.23, "ballistic_conductance_1e15_S_m2": {"(0001)": 0.324, "(10-10)": 0.308, "(11-20)": 0.309, "(10-11)": 0.303}}, "PBEsol": {"rho_lambda_1e-16_ohm_m2": {"along a": 24.5, "along c": 22.7, "mean": 23.9}, "mean_speed_1e5_m_s": 4.09, "ballistic_conductance_1e15_S_m2": {"(0001)": 0.338, "(10-10)": 0.313, "(11-20)": 0.316, "(10-11)": 0.308}}, "LAK": {"rho_lambda_1e-16_ohm_m2": {"along a": 24.9, "along c": 23.5, "mean": 24.4}, "mean_speed_1e5_m_s": 4.04, "ballistic_conductance_1e15_S_m2": {"(0001)": 0.328, "(10-10)": 0.309, "(11-20)": 0.309, "(10-11)": 0.303}}, "HSE06": {"rho_lambda_1e-16_ohm_m2": {"along a": 24.1, "along c": 32.3, "mean": 26.3}, "mean_speed_1e5_m_s": 5.43, "ballistic_conductance_1e15_S_m2": {"(0001)": 0.265, "(10-10)": 0.307, "(11-20)": 0.304, "(10-11)": 0.299}}, "r²SCAN with spin–orbit coupling": {"rho_lambda_1e-16_ohm_m2": {"along a": 28.6, "along c": 27.0, "mean": 28.0}, "mean_speed_1e5_m_s": 3.97, "ballistic_conductance_1e15_S_m2": {"(0001)": 0.285, "(10-10)": 0.269, "(11-20)": 0.269, "(10-11)": 0.264}}}, "at_0_K": {"Hall_coefficient_1e-10_m3_C": {"r²SCAN": {"equal_mean_free_paths": {"field along a": -7.13, "field along c": -1.18, "mean": -5.15}, "equal_relaxation_times": {"field along a": -3.43, "field along c": 2.24, "mean": -1.54}}}, "largest_change_of_a_component_with_finer_meshes_and_sheets_in_r²SCAN": {"equal_mean_free_paths": {"1e-10_m3_C": 0.016, "percent_of_the_largest_component": 0.2}, "equal_relaxation_times": {"1e-10_m3_C": 0.019, "percent_of_the_largest_component": 0.6}}}, "second_code": {"method": "VASP 6.6.1's PBEsol bands on the same structure, interpolated by BoltzTraP2 and summed at 295 K by our own code. That interpolation converges slowly where bands cross, so its values on a coarser mesh are given too.", "Hall_coefficient_1e-10_m3_C_from_4579_distinct_k_points": {"equal_mean_free_paths": {"field along a": -5.59, "field along c": 0.398, "mean": -3.6}, "equal_relaxation_times": {"field along a": -1.19, "field along c": 6.64, "mean": 1.42}}, "Hall_coefficient_1e-10_m3_C_from_2044_distinct_k_points": {"equal_mean_free_paths": {"field along a": -5.74, "field along c": 0.412, "mean": -3.69}, "equal_relaxation_times": {"field along a": -1.14, "field along c": 7.71, "mean": 1.81}}, "largest_difference_from_dft's_PBEsol_as_percent_of_its_largest_component": {"equal_mean_free_paths": 5.7, "equal_relaxation_times": 39.0}}, "copper_calculated_likewise": {"Hall_coefficient_at_295_K_1e-10_m3_C": {"with_the_phonons'_scattering": {"r²SCAN": -0.399, "PBEsol": -0.389, "RPBE": -0.477}, "equal_mean_free_paths": {"r²SCAN": -0.357, "PBEsol": -0.358, "LAK": -0.35, "HSE06": -0.375}, "equal_relaxation_times": {"r²SCAN": -0.452, "PBEsol": -0.453, "LAK": -0.444, "HSE06": -0.472}}, "transverse_magnetoresistance_at_100_T_nm_percent": {"r²SCAN": 0.027, "PBEsol": 0.027, "LAK": 0.027, "HSE06": 0.028}}, "structure_in_r²SCAN": {"conventional_cell": {"lengths_A": [5.8842, 5.8842, 14.1729], "angles_deg": [90.0, 90.0, 120.0]}, "primitive_vectors_A": [[2.9421, 1.6986, 4.7243], [-2.9421, 1.6986, 4.7243], [0.0, -3.3972, 4.7243]], "fractional_sites": [["Pd", 0.0, 0.0, 0.5], ["Pd", 0.5, 0.0, 0.0], ["Pd", 0.0, 0.5, 0.0], ["Tl", 0.0, 0.0, 0.0], ["Tl", 0.5, 0.5, 0.5], ["S", 0.28, 0.28, 0.28], ["S", 0.72, 0.72, 0.72]]}, "notes_on_the_results": {"doubts": ["In HSE06 the program warned of a possible lower state, with a gap or unpaired spins, though true metals can get that warning too. None was searched for.", "For a field along at least one axis, the Hall coefficient's sign depends on the scattering.", "In r²SCAN its bands' parts of the mean Hall coefficient for equal paths nearly cancel, so unequal scattering could change even its sign."]}, "run_times": ["r²SCAN relaxation of the crystal, with a search for lower electronic states, in our DFT code (7 atoms): 113 s on 32 vCPUs (Intel Xeon).", "r²SCAN Fermi sheets at 295 K, with their orbits in a magnetic field, in our DFT code (7 atoms): 241 s on 16 vCPUs (AMD EPYC).", "r²SCAN Fermi sheets at 0 K, with their orbits in a magnetic field, in our DFT code, 2 runs (7 atoms): 22 to 86 s each on 16 vCPUs (Intel Xeon).", "PBEsol Fermi sheets at 295 K, with their orbits in a magnetic field, in our DFT code (7 atoms): 312 s on 16 vCPUs (Intel Xeon).", "LAK Fermi sheets at 295 K, with their orbits in a magnetic field, in our DFT code (7 atoms): 354 s on 16 vCPUs (Intel Xeon).", "HSE06 Fermi sheets at 295 K, with their orbits in a magnetic field, in our DFT code, in which at least one calculation stopped for want of memory: 167 s on 16 vCPUs (Intel Xeon).", "HSE06 Fermi sheets at 295 K, with their orbits in a magnetic field, in our DFT code (7 atoms): 99 s on 16 vCPUs (Intel Xeon).", "r²SCAN with spin–orbit coupling Fermi sheets at 295 K, with their orbits in a magnetic field, in our DFT code, in which at least one calculation stopped for want of memory: 178 s on 16 vCPUs (Intel Xeon).", "r²SCAN with spin–orbit coupling Fermi sheets at 295 K, with their orbits in a magnetic field, in our DFT code (7 atoms): 90 s on 16 vCPUs (Intel Xeon).", "HSE06 Fermi sheets at 295 K, for the sum over their triangles, in our DFT code (7 atoms): 47 s on 16 vCPUs (AMD EPYC).", "r²SCAN with spin–orbit coupling Fermi sheets at 295 K, for the sum over their triangles, in our DFT code (7 atoms): 55 s on 16 vCPUs (AMD EPYC)."]}